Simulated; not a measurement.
{"title": "HBr turning OH into H₂O, on bare NiO(100) (after 1 HBr)", "sort": "an anion's removal by an acid", "process": "chemical etching, by neutral molecules or atoms in a vacuum, with no ions, light or solvent", "equation": "*Ni + *OH + HBr(g) → *Ni–Br + H₂O(g)", "notation": "A star marks an atom that is bound to the rest of the solid, a dot a dangling bond, and (g) one molecule or atom in the gas. A cation is written with every halogen that touches it, shared ones included, and without its other anions, so that isn't its valence.", "surface": "bare NiO(100). The surface had already been through *Ni + *O + HBr(g) → *Ni–Br + *O–H. Each earlier step gave the lowest such product that a search found, whatever its barrier.", "molecules": ["HBr, hydrogen bromide"], "series": [{"series": "A molecule parts over two of the surface's atoms (the etchant: HBr; the proton's relay: none; the earlier steps: 1 × HBr on one anion; the atoms to which its halves are drawn: a cation and OH)", "what_changes": "the surface and its site", "here": "bare NiO(100); Ni and OH"}, {"series": "A molecule parts over two of the surface's atoms (the etchant: HX; the proton's relay: none; the surface: bare NiO(100); the earlier steps: 1 × HX on one O; the atoms to which its halves are drawn: Ni and OH)", "what_changes": "the halogen X", "here": "Br"}], "method": {"slab": "The slab was cut from the bulk crystal, with 3 planes, of which the lowest is held. Its (111) planes of Ni have opposed moments, and the lattice is cubic, at that state's relaxed volume. Its back is bare and relaxed. For this record DFT relaxed all but the 32 held atoms of the slab's 98 (Ni₄₈HO₄₈Br), in a periodic cell of 11.74 by 11.74 Å at 90° (1.38 nm²) that is 22.5 Å high.", "dft": "Plane-wave PAW DFT, with a cutoff of 540 eV (around which the plane waves fade out), the Γ point alone, Gaussian smearing of 0.01 eV and a dipole correction. Each gas is one molecule in a box, at the same cutoff. Structures were converged on r²SCAN+rVV10's own forces, to 0.03 eV/Å unless a doubt says otherwise, by our optimiser, in which a learned potential only chooses the next point. Each energy is then a single point with a search for lower electronic states, magnetic ones included. The values in HSE06-D3(BJ), rev-vdW-DF2, RPBE and ωB97M-V are such single points on r²SCAN+rVV10's structures, and not those methods' own minima or saddles. RPBE has no dispersion term, so can put a state that dispersion binds, as it does a large adsorbed molecule, far too high.", "search": "Paths were searched with the potential PET-MAD (PET-MAD-S 1.6, learned from r²SCAN without spin), with D3(BJ) added. From 4 choices of reacting atoms it relaxed 154 poses with the bonds half made, tried to climb from 4 of them to saddles, and drove the bonds from 16 other starts, and found 9 paths, repeats included. The choices were of these sorts: over two bonded atoms; over two atoms that aren't bonded. 4 of the lowest paths were then tried in DFT. The record gives one that runs downhill from the gas if there is one, and otherwise the lowest, preferring those without side reactions. Each saddle has a negative curvature in DFT, and was followed down on both sides. A lower path, or another reaction altogether, may exist. Any barrier between the gas and the path's start wasn't searched for in DFT. Beside those counts, a second search from 24 new starts, with another learned potential, offered DFT one further path. The lowest product was also sought by a second search, from new starts.", "zero_point_terms": "They are harmonic, from the vibrations of 18 atoms at and around the reacting bonds, with all the others held."}, "known_errors": ["This sort of step hasn't been checked against measurements. Where 17 saddles from the same search were set against experiments, mostly for small molecules on silicon and metals, r²SCAN+rVV10's energy from the gas was off by 0.38 eV on average (70% of their mean size), and too low in 16.", "In a random 44 steps with a whole barrier, a harder search from another seed moved that by a mean 0.04 eV (3%), and lowered no highest saddle by over 0.05 eV, but in two it found only a barrier 0.3 or 0.5 eV (5 or 48%) higher. Of eight with a partial or stray path, it lowered one by 1.05 eV (75% of those barriers' mean). Of 11 with no barrier, it gave a saddle in one. ", "Energies are electronic ones, extrapolated to no smearing, with no zero-point, thermal or entropy terms and no spin–orbit coupling. They hold for this slab and coverage, and the slab's size wasn't varied for this case.", "A surface that earlier steps prepared may not be in its lowest form. "], "doubts": ["No Hubbard U is applied to Ni.", "Some of these results are doubtful; see the notes after them."], "reacting_bonds": {"mechanism_searched": "The molecule's Br goes to Ni. Its H goes to OH, which leaves as H₂O.", "site_and_mechanism": "over two bonded atoms", "bonds_to_form": ["Ni74–Br99", "O81–H100"], "bonds_to_break": ["Br99–H100"], "bonds_free_to_break_or_stay": ["O81–Ni66", "O81–Ni73", "O81–Ni74"]}, "outcome": "One saddle was found on the path. In the adsorbed complex H100 is shared between the acid's own Br99 and the surface's Br97, at 1.70 and 1.70 Å, and Br99 is also bonded to Ni66. That counts as adsorption, by a strong hydrogen bond. Once what leaves is taken away, Br97 moves by 1.5 Å and bonds to Ni68. No path with both motions was calculated, and one may rise higher.", "values": [{"quantity": "barrier", "definition": "The energy of the saddle less that of the adsorbed complex. The path itself starts 0.22 eV above the latter, and no barrier between those two was calculated.", "eV": {"r²SCAN+rVV10": 0.97, "HSE06-D3(BJ)": 0.98, "rev-vdW-DF2": 0.77, "RPBE": 0.75, "ωB97M-V": 1.05}, "agreement": "The slab's 4 methods with dispersion span 0.28 eV, or 29% of r²SCAN+rVV10's value.", "zero_point_term_to_add_eV": {"r²SCAN+rVV10": -0.04}}, {"quantity": "saddle's energy from the gas", "definition": "The energy of the saddle less that of the reactants apart. It's negative where the saddle lies below the gas's level.", "eV": {"r²SCAN+rVV10": 0.03, "HSE06-D3(BJ)": 0.1, "rev-vdW-DF2": -0.06, "RPBE": 0.43, "ωB97M-V": 0.35}, "agreement": "The slab's 4 methods with dispersion disagree on the sign, and span 0.41 eV.", "zero_point_term_to_add_eV": {"r²SCAN+rVV10": -0.03}}, {"quantity": "reverse barrier", "definition": "The energy of the saddle less that of the path's end.", "eV": {"r²SCAN+rVV10": 0.16, "HSE06-D3(BJ)": 0.17, "rev-vdW-DF2": 0.33, "RPBE": 0.37, "ωB97M-V": 0.15}, "agreement": "The slab's 4 methods with dispersion span 0.18 eV, or 113% of r²SCAN+rVV10's value.", "zero_point_term_to_add_eV": {"r²SCAN+rVV10": -0.11}}, {"quantity": "adsorption energy", "definition": "The energy of the adsorbed complex less that of the reactants apart. It's negative where the gas binds, before it reacts. Only places near the reacting sites were searched.", "eV": {"r²SCAN+rVV10": -0.94, "HSE06-D3(BJ)": -0.88, "rev-vdW-DF2": -0.83, "RPBE": -0.32, "ωB97M-V": -0.7}, "agreement": "The slab's 4 methods with dispersion agree on the sign, and span 0.24 eV, or 26% of r²SCAN+rVV10's value. RPBE, without dispersion, has the same sign as r²SCAN+rVV10.", "zero_point_term_to_add_eV": {"r²SCAN+rVV10": 0.01}}, {"quantity": "reaction energy", "definition": "The energy of the products apart less that of the reactants apart. It's negative where the step releases energy. The surface after was relaxed from this path's end, and may not be in its lowest form.", "eV": {"r²SCAN+rVV10": -0.22, "HSE06-D3(BJ)": -0.26, "rev-vdW-DF2": -0.76, "RPBE": -0.62, "ωB97M-V": 0.01}, "agreement": "The slab's 4 methods with dispersion lie on both sides of zero, and span 0.77 eV, or 350% of r²SCAN+rVV10's value. RPBE, without dispersion, has the same sign as r²SCAN+rVV10.", "zero_point_term_to_add_eV": {"r²SCAN+rVV10": 0.07}}, {"quantity": "reaction energy before anything leaves", "definition": "The energy of the path's end less that of the reactants apart.", "eV": {"r²SCAN+rVV10": -0.13, "HSE06-D3(BJ)": -0.07, "rev-vdW-DF2": -0.39, "RPBE": 0.06, "ωB97M-V": 0.19}, "agreement": "The slab's 4 methods with dispersion disagree on the sign, and span 0.58 eV, or 446% of r²SCAN+rVV10's value. RPBE, without dispersion, has the opposite sign to r²SCAN+rVV10.", "zero_point_term_to_add_eV": {"r²SCAN+rVV10": 0.08}}, {"quantity": "desorption energy of what leaves", "definition": "The energy of the products apart less that of the path's end. It includes the surface's relaxation afterwards, and no barrier to it was searched for.", "eV": {"r²SCAN+rVV10": -0.09, "HSE06-D3(BJ)": -0.19, "rev-vdW-DF2": -0.36, "RPBE": -0.68, "ωB97M-V": -0.18}, "agreement": "The slab's 4 methods with dispersion agree on the sign, and span 0.27 eV. RPBE, without dispersion, has the same sign as r²SCAN+rVV10.", "zero_point_term_to_add_eV": {"r²SCAN+rVV10": -0.01}}], "rate_constants": {"about": "log₁₀ of rates in s⁻¹ over one saddle at one site, by harmonic transition-state theory. Each takes its method's energies, and r²SCAN+rVV10's quantum vibrations of the atoms that the zero-point terms cover, with those under 50 cm⁻¹ raised to that. The spread is that of the methods with dispersion. It isn't the whole error, since tunnelling, other paths, anharmonic motion and the other atoms' entropy are left out. None is given where a barrier is too low for the theory, or from a molecule that the method binds by under 3kT. They haven't been checked against measurements, and aren't rates of growth or etching.", "tables": [{"of": "From the gas over the saddle. It's for a free site and an ideal gas at 1 Torr, and holds while adsorbed molecules mostly desorb again. None is given where they would mostly fill the site.", "rates": [{"celsius": 250, "log10_per_second": {"r²SCAN+rVV10": 2.7, "HSE06-D3(BJ)": 2.0, "rev-vdW-DF2": 3.6, "RPBE": -1.2, "ωB97M-V": -0.4}, "spread_in_decades": 4.0}, {"celsius": 600, "log10_per_second": {"r²SCAN+rVV10": 2.8, "HSE06-D3(BJ)": 2.4, "rev-vdW-DF2": 3.4, "RPBE": 0.5, "ωB97M-V": 1.0}, "spread_in_decades": 2.4}]}, {"of": "From the adsorbed complex over the saddle. The molecule can desorb instead, so this doesn't rank gases by how readily they react.", "rates": [{"celsius": 25, "log10_per_second": {"r²SCAN+rVV10": -2.7, "HSE06-D3(BJ)": -3.0, "rev-vdW-DF2": 0.6, "RPBE": 0.9, "ωB97M-V": -4.1}, "spread_in_decades": 4.7}, {"celsius": 250, "log10_per_second": {"r²SCAN+rVV10": 4.1, "HSE06-D3(BJ)": 3.9, "rev-vdW-DF2": 6.0, "RPBE": 6.1, "ωB97M-V": 3.3}, "spread_in_decades": 2.7}, {"celsius": 600, "log10_per_second": {"r²SCAN+rVV10": 7.7, "HSE06-D3(BJ)": 7.6, "rev-vdW-DF2": 8.8, "RPBE": 8.9, "ωB97M-V": 7.2}, "spread_in_decades": 1.6}]}]}, "notes": ["A separate search over sites and conformers found no product of this equation alone that lies more than 0.05 eV below this path's.", "HSE06-D3(BJ)'s values are less sure, since the program warned of the surface before the step, the saddle, the path's end, the adsorbed complex and the surface after the step (dispersion reference change).", "D3's coefficients for Ni switch near these structures, by a step of about 0.07 eV for each such atom, so HSE06-D3(BJ)'s values, and any that build on them, are less sure."], "states": {"about": "All of these are r²SCAN+rVV10's, unless a key names another method. An atom's number is its place in the cell, and a bonded neighbour is any atom within about 1.3 times the sum of the covalent radii, which at a saddle can be a mere contact. Energies count from the surface before the step, with any arriving gas far away. An imaginary wavenumber is from DFT's curvature along a direction that the optimiser's model gave, so its size is a lower limit. Stiff vibrations are the harmonic ones above 1300 cm⁻¹, of the atoms around the reacting bonds alone. Atoms' moments are Hirshfeld's. A slab's gap and edges are those of the whole thin slab at its k-points, surface states and underside included, so they aren't the material's own. Where a molecule has no bound empty level, its LUMO is a state of its box. The dipole is the whole cell's, and is positive where its positive end is on top.", "in_order": [{"state": "the surface before the step", "is": "a minimum", "lengths_Å": {"O81–Ni66": 2.17, "O81–Ni73": 2.16, "O81–Ni74": 2.05}, "stiff_vibrations_per_cm": [3058], "bonded_neighbours_Å": {"Ni66": "O94 2.01, O50 2.04, O93 2.06, O82 2.09, O81 2.17", "Ni73": "O92 2.02, O57 2.04, O84 2.06, O89 2.09, O81 2.16", "Ni74": "O90 2.00, O81 2.05, O58 2.05, O89 2.09, O82 2.09", "O81": "H98 1.00, Ni74 2.05, Ni73 2.16, Ni66 2.17"}, "bader_charges_e": {"Ni66": 1.25, "Ni73": 1.25, "Ni74": 1.25, "O81": -1.29}, "moments_muB": {"cell": 0.0, "Ni1": 1.61, "Ni2": 1.6, "Ni3": 1.6, "Ni4": 1.6}, "gap_eV": {"r²SCAN+rVV10": 1.78, "HSE06-D3(BJ)": 3.61}, "band_edges_from_the_vacuum_eV": {"r²SCAN+rVV10": {"highest_filled": -5.51, "lowest_empty": -3.73}, "HSE06-D3(BJ)": {"highest_filled": -6.45, "lowest_empty": -2.83}}, "dipole_e_Å": -0.61}, {"state": "the arriving gas", "is": "a molecule of HBr", "lengths_Å": {"Br99–H100": 1.42}, "stiff_vibrations_per_cm": [2637], "bonded_neighbours_Å": {"Br99": "H100 1.42", "H100": "Br99 1.42"}, "bader_charges_e": {"Br99": -0.13, "H100": 0.13}, "homo_lumo_gap_eV": {"r²SCAN+rVV10": 6.8, "HSE06-D3(BJ)": 7.31}}, {"state": "the adsorbed complex", "is": "a minimum off the path, the lowest that was found with the gas whole or only sharing its H, which may lie at another site", "energy_eV": -0.94, "lengths_Å": {"Br99–H100": 1.7, "H100–Br97": 1.7, "Br99–Ni66": 2.53}, "stiff_vibrations_per_cm": [3621], "bonded_neighbours_Å": {"Ni66": "O94 2.03, O93 2.10, O82 2.11, O50 2.14, Br99 2.53", "Br97": "H100 1.70, Ni65 2.53", "Br99": "H100 1.70, Ni66 2.53", "H100": "Br97 1.70, Br99 1.70"}, "bader_charges_e": {"Ni66": 1.22, "Br97": -0.46, "Br99": -0.46, "H100": 0.28, "sum over the atoms from the gas": -0.18}, "moments_muB": {"cell": 0.0, "Ni1": 1.61, "Ni2": 1.61, "Ni10": -1.61, "Ni9": -1.61}, "gap_eV": {"r²SCAN+rVV10": 1.75, "HSE06-D3(BJ)": 3.62}, "dipole_e_Å": -0.52, "other_bonds_since_the_reactants": "Ni66–Br99 and Br97–H100 formed"}, {"state": "the path's start", "is": "a minimum", "energy_eV": -0.72, "lengths_Å": {"Ni74–Br99": 2.66, "O81–H100": 2.78, "Br99–H100": 1.52, "O81–Ni66": 2.17, "O81–Ni73": 2.17, "O81–Ni74": 2.08}}, {"state": "the saddle", "is": "a saddle", "energy_eV": 0.03, "lengths_Å": {"Ni74–Br99": 2.58, "O81–H100": 1.37, "Br99–H100": 1.61, "O81–Ni66": 2.22, "O81–Ni73": 2.21, "O81–Ni74": 2.27}, "angles_deg": {"H100–Br99–Ni74": 52, "O81–Ni74–Br99": 75, "Br99–H100–O81": 172, "Ni66–O81–H100": 103, "Ni73–O81–H100": 102, "Ni74–O81–H100": 62}, "imaginary_wavenumber_per_cm": 485, "stiff_vibrations_per_cm": [1461, 2575], "bonded_neighbours_Å": {"Ni66": "O94 2.02, O50 2.05, O93 2.07, O82 2.08", "Ni73": "O92 2.02, O57 2.05, O84 2.07, O89 2.08, O81 2.21", "Ni74": "O90 1.98, O89 2.08, O82 2.10, O58 2.11, Br99 2.58", "O81": "H98 1.03, Ni73 2.21", "Br99": "H100 1.61, Ni74 2.58", "H100": "Br99 1.61"}, "bader_charges_e": {"Ni66": 1.24, "Ni73": 1.24, "Ni74": 1.22, "O81": -1.26, "Br99": -0.42, "H100": 0.38}, "moments_muB": {"cell": 0.0, "Ni1": 1.61, "Ni9": -1.61, "Ni10": -1.61, "Ni66": -1.61}, "gap_eV": {"r²SCAN+rVV10": 1.64, "HSE06-D3(BJ)": 3.56}, "dipole_e_Å": -0.81}, {"state": "the path's end", "is": "a minimum", "energy_eV": -0.13, "lengths_Å": {"Ni74–Br99": 2.46, "O81–H100": 1.04, "Br99–H100": 1.98, "O81–Ni66": 2.28, "O81–Ni73": 2.35, "O81–Ni74": 2.46}, "stiff_vibrations_per_cm": [1597, 2340, 2515], "bonded_neighbours_Å": {"Ni66": "O94 2.01, O50 2.06, O82 2.07, O93 2.07", "Ni73": "O92 2.01, O57 2.05, O84 2.05, O89 2.06", "Ni74": "O90 1.97, O89 2.09, O82 2.11, O58 2.15, Br99 2.46", "O81": "H98 1.04, H100 1.04", "Br99": "Ni74 2.46", "H100": "O81 1.04"}, "bader_charges_e": {"Ni66": 1.24, "Ni73": 1.23, "Ni74": 1.18, "O81": -1.29, "Br99": -0.59, "H100": 0.57}, "moments_muB": {"cell": 0.0, "Ni1": 1.61, "Ni9": -1.61, "Ni10": -1.61, "Ni66": -1.61}, "gap_eV": {"r²SCAN+rVV10": 1.46, "HSE06-D3(BJ)": 3.36}, "dipole_e_Å": -0.99}, {"state": "the surface after the step", "is": "a minimum", "lengths_Å": {"Ni74–Br99": 2.54}, "bonded_neighbours_Å": {"Ni66": "O94 1.99, O50 2.05, O93 2.07, O82 2.10, Br99 2.55", "Ni73": "O92 1.99, O84 2.03, O57 2.04, O89 2.08, Br99 2.58", "Ni74": "O90 1.99, O58 2.05, O82 2.08, O89 2.09, Br99 2.54", "Br99": "Ni74 2.54, Ni66 2.55, Ni65 2.57, Ni73 2.58"}, "bader_charges_e": {"Ni66": 1.18, "Ni73": 1.19, "Ni74": 1.18, "Br99": -0.54}, "moments_muB": {"cell": 0.0, "Ni10": -1.61, "Ni9": -1.61, "Ni1": 1.6, "Ni2": 1.6}, "gap_eV": {"r²SCAN+rVV10": 1.4, "HSE06-D3(BJ)": 3.28}, "band_edges_from_the_vacuum_eV": {"r²SCAN+rVV10": {"highest_filled": -5.35, "lowest_empty": -3.96}, "HSE06-D3(BJ)": {"highest_filled": -6.26, "lowest_empty": -2.99}}, "dipole_e_Å": -0.6, "other_bonds_since_the_reactants": "Ni65–Br99, Ni66–Br99, Ni68–Br97 and Ni73–Br99 formed"}, {"state": "the leaving gas", "is": "a molecule of H₂O", "lengths_Å": {"O81–H100": 0.96}, "stiff_vibrations_per_cm": [1641, 3813, 3912], "bonded_neighbours_Å": {"O81": "H98 0.96, H100 0.96", "H100": "O81 0.96"}, "bader_charges_e": {"O81": -1.13, "H100": 0.57}, "homo_lumo_gap_eV": {"r²SCAN+rVV10": 7.22, "HSE06-D3(BJ)": 7.97}}]}, "structures": {"about": "Positions in Å of the reacting groups and the atoms that hold them, with the vacuum along +z. The minima and saddles are r²SCAN+rVV10's. The slab is periodic in its plane, so two bonded atoms may be printed a cell apart.", "the path's start": "Ni33 13.19 1.46 8.03; O50 11.75 2.92 8.06; O57 14.65 0.01 8.07; O58 14.65 2.91 8.10; Ni66 11.66 3.00 10.09; Ni73 14.72 -0.06 10.10; Ni74 14.72 2.99 10.22; O81 13.25 1.53 10.22; O82 13.17 4.42 10.10; O84 13.21 -1.47 10.09; O89 16.15 1.44 10.10; O90 16.15 4.42 10.11; O92 16.14 -1.49 10.11; O93 10.25 1.49 10.08; O94 10.24 4.42 10.11; H98 13.05 1.32 11.17; Br99 14.62 2.88 12.88; H100 13.54 1.81 12.97", "the saddle": "Ni33 13.19 1.46 8.02; O50 11.77 2.90 8.09; O57 14.64 0.03 8.09; O58 14.64 2.91 8.11; Ni66 11.68 2.97 10.13; Ni73 14.70 -0.04 10.14; Ni74 14.80 3.06 10.21; O81 13.23 1.50 10.73; O82 13.19 4.40 10.10; O84 13.21 -1.47 10.08; O89 16.13 1.46 10.10; O90 16.18 4.46 10.06; O92 16.12 -1.47 10.10; O93 10.25 1.48 10.08; O94 10.26 4.40 10.10; H98 12.75 1.01 11.49; Br99 14.76 3.00 12.78; H100 13.87 2.14 11.75", "the path's end": "Ni33 13.19 1.46 8.02; O50 11.77 2.89 8.10; O57 14.63 0.03 8.10; O58 14.64 2.90 8.11; Ni66 11.67 2.97 10.15; Ni73 14.70 -0.05 10.15; Ni74 14.84 3.10 10.24; O81 13.16 1.48 11.03; O82 13.17 4.39 10.08; O84 13.21 -1.45 10.09; O89 16.12 1.45 10.09; O90 16.21 4.49 10.02; O92 16.12 -1.47 10.10; O93 10.25 1.47 10.09; O94 10.26 4.39 10.10; H98 12.63 0.91 11.72; Br99 14.94 3.26 12.69; H100 13.71 2.05 11.71"}, "notes_on_the_results": {"doubts": ["The products apart lie below the path's end, so the surface or the molecule has rearranged, and the desorption energy is no plain binding energy."]}, "run_times": ["search for the lowest product with the learned potential PET-MAD and D3(BJ), 2 runs (98 to 100 atoms): 190 to 263 s each on 16 vCPUs (AMD EPYC).", "r²SCAN+rVV10 relaxation, with the learned potential PET-MAD choosing the steps, 11 runs (96 to 100 atoms): 158 to 674 s each on 16 vCPUs (AMD EPYC, Intel Xeon).", "r²SCAN+rVV10 single point, with a search for lower electronic states, 14 runs (96 to 100 atoms): 329 to 1,257 s each on 16 vCPUs (AMD EPYC, Intel Xeon, Intel Xeon 6975P-C, Intel Xeon Platinum 8488C).", "r²SCAN+rVV10 relaxation of a molecule in the DFT code, with the learned potential PET-MAD choosing the steps, 2 runs (2 to 3 atoms): 13 to 75 s each on 8 vCPUs (AMD EPYC, Intel Xeon).", "r²SCAN+rVV10 single point of a molecule in the DFT code, with a search for lower electronic states, 2 runs (2 to 3 atoms): 16 to 55 s each on 8 vCPUs (AMD EPYC, Intel Xeon).", "relaxations with the learned potential PET-MAD and D3(BJ), 2 runs (97 to 98 atoms): 117 to 190 s each on 8 vCPUs (AMD EPYC).", "search for the step's paths with the learned potential PET-MAD and D3(BJ) (100 atoms): 3,229 s on 16 vCPUs (AMD EPYC).", "starts for a second search with the learned potential PET-MAD and D3(BJ) (100 atoms): 280 s on 8 vCPUs (AMD EPYC).", "searches for saddles and their ends with a learned potential, and not DFT (100 atoms): 72 s on one shared H100.", "single points on a second search's paths with the learned potential PET-MAD and D3(BJ) (100 atoms): 72 s on 4 vCPUs (AMD EPYC).", "r²SCAN+rVV10 search for saddles and their ends in the DFT code, with the learned potential PET-MAD choosing the steps (100 atoms): 4,074 s on 16 vCPUs (Intel Xeon).", "first guesses at the step's saddles with the learned potential PET-MAD and D3(BJ) (100 atoms): 149 s on 16 vCPUs (Intel Xeon).", "relaxations with a learned potential, and not DFT (97 atoms): 23 s on one shared H100.", "checks of the proposed structures with the learned potential PET-MAD and D3(BJ) (100 atoms): 38 s on 8 vCPUs (AMD EPYC).", "rev-vdW-DF2 single point of a molecule in the DFT code, with a search for lower electronic states, 2 runs (2 to 3 atoms): 11 to 46 s each on 8 vCPUs (AMD EPYC, Intel Xeon).", "RPBE single point of a molecule in the DFT code, with a search for lower electronic states, 2 runs (2 to 3 atoms): 6 s each on 8 vCPUs (AMD EPYC, AMD EPYC 9755).", "HSE06-D3(BJ) single point of a molecule in the DFT code, with a search for lower electronic states, 2 runs (2 to 3 atoms): 10 to 13 s each on 8 vCPUs (AMD EPYC, AMD EPYC 9755).", "ωB97M-V single point of a molecule in the DFT code, with a search for lower electronic states, 2 runs (2 to 3 atoms): 33 to 147 s each on 8 vCPUs (AMD EPYC, Intel Xeon).", "rev-vdW-DF2 single point, with a search for lower electronic states (98 atoms): 463 s on 16 vCPUs (AMD EPYC 9755).", "RPBE single point, with a search for lower electronic states (98 atoms): 281 s on 16 vCPUs (AMD EPYC 9755).", "HSE06-D3(BJ) single point, with a search for lower electronic states (98 atoms): 21 s on one H100.", "ωB97M-V single point, with a search for lower electronic states (98 atoms): 59 s on one H100.", "rev-vdW-DF2 single points on 4 structures in the DFT code, with a search for lower electronic states (100 atoms): 2,567 s on 16 vCPUs (AMD EPYC 9755).", "RPBE single points on 4 structures in the DFT code, with a search for lower electronic states (100 atoms): 1,816 s on 16 vCPUs (AMD EPYC 9755).", "HSE06-D3(BJ) single points on 4 structures in the DFT code, with a search for lower electronic states (100 atoms): 95 s on one H100.", "ωB97M-V single points on 4 structures in the DFT code, with a search for lower electronic states (100 atoms): 194 s on one H100.", "r²SCAN+rVV10 force constants by finite differences in the DFT code, 5 runs (97 to 100 atoms): 2,855 to 5,365 s each on 16 vCPUs (AMD EPYC 9755).", "r²SCAN+rVV10 force constants by finite differences in the DFT code, 2 runs (2 to 3 atoms): 20 to 52 s each on 8 vCPUs (AMD EPYC, AMD EPYC 9755)."]}